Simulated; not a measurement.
{"formula": "Zn4Te3Se", "space_group": "P-43m", "property": "band gap's change with temperature", "method": {"name": "the non-adiabatic theory of Allen, Heine and Cardona, with r²SCAN's electrons and harmonic phonons from displaced atoms in a supercell, and a learned potential's thermal expansion", "program": "VASP 6.6.1, with our DFT code for the Born charges, the electronic permittivity and the expansion's effect on the gap; UPET 0.3.1 for the learned potentials; phonopy 4.13.0 to test the phonons; and our own scripts for the force constants, the longest polar waves, Fröhlich's estimate and the expansion", "known_error": "In our tests on tetrahedral group IV, III–V and II–VI semiconductors, 12 slopes near 300 K were typically 12% off measurement, mostly too gentle, and 15 zero-point shifts 40% off (most against the values in Miglio et al., arXiv:2011.12765), mostly too large in size, but other crystals may err far more: in LiH the method missed nearly all of the gap's measured fall from 0 to 300 K."}, "notes": ["Each shift, and each change of the cell, is from the static crystal, whose atoms are at rest. A band edge's shift is positive upward in energy. The edges' wave vectors are the ground state's, and a real or warm crystal may order its valleys otherwise. Excitons, spin–orbit coupling and the phonons' anharmonicity are left out.", "The thermal expansion is by the quasi-harmonic approximation to first order, in the learned potential PET-OMAD, on a structure that the potential relaxed and DFT didn't. Its strains are put on the cell that is given, and DFT gives their effect on the gap.", "Such potentials' expansions are typically 10 to 20% off measurement, and sometimes far more.", "The phonons were calculated in one supercell, of 64 atoms and with one wave vector for its electrons, and interpolated to a mesh of 14×14×14, with a correction for longer polar waves.", "The interpolation has the atoms' dipoles but not their quadrupoles, which overstates the piezoelectric coupling to sound, and can steepen the gap's fall by a few hundredths of a meV/K.", "With Te, spin–orbit coupling can change an edge and its shift.", "The vibrations are calculated without rVV10, in the cell that was relaxed with it.", "Fröhlich's binding, αħω, is what the field of the polar phonons alone would give a carrier at its band edge, and is only for comparison. Its mass is the square of the mean of √m over directions and over the edge's bands, a polar phonon's energy from the edge.", "The gap at 300 K is the ground state's gap without spin–orbit coupling plus the shift, so it has that gap's error.", "The remaining notes are on the crystal's structure and ground state.", "The gap in r²SCAN+rVV10 is typically 20 to 30% too narrow, by our tests.", "With spin–orbit coupling a gap in r²SCAN+rVV10 is usually too narrow, so it needn't be nearer the real one than the gap without."], "caution": "Some of these results are doubtful; see the notes after them.", "values": {"slope_at_300_K_meV_per_K": -0.38, "zero_point_shift_meV": -56, "shift_at_300_K_meV": -140, "change_from_0_to_300_K_meV": -84, "band_gap_at_300_K_in_r²SCAN+rVV10_eV": 1.44, "by_vibrations_at_a_fixed_lattice": {"slope_at_300_K_meV_per_K": -0.3, "zero_point_shift_meV": -43, "shift_at_300_K_meV": -112}, "by_thermal_expansion": {"slope_at_300_K_meV_per_K": -0.08, "zero_point_shift_meV": -13, "shift_at_300_K_meV": -28}, "valence_edge_at_a_fixed_lattice": {"at": "Γ", "slope_at_300_K_meV_per_K": 0.14, "zero_point_shift_meV": 24, "shift_at_300_K_meV": 55}, "conduction_edge_at_a_fixed_lattice": {"at": "Γ", "slope_at_300_K_meV_per_K": -0.16, "zero_point_shift_meV": -19, "shift_at_300_K_meV": -58}, "frohlich_coupling": {"hole": 0.56, "electron": 0.28}, "frohlich_binding_meV": {"hole": 15, "electron": 7}, "frohlich_mass_m_e": {"hole": 0.52, "electron": 0.13}, "mean_electronic_permittivity": 7.5, "mean_static_permittivity": 10.2, "mean_polar_phonon_meV": 27, "mean_phonon_meV": 17, "rms_displacement_along_one_axis_pm": {"Zn": {"0 K": 4.9, "300 K": 11.9}, "Se": {"0 K": 4.3, "300 K": 10.1}, "Te": {"0 K": 3.9, "300 K": 10.1}}, "volume_change_in_a_learned_potential_percent": {"0 K": 0.4, "300 K": 0.87}}, "structure": {"cell": {"a": 5.974}, "sites": [["Zn", "4e", 0.2406, 0.2406, 0.2406], ["Te", "3c", 0, 0.5, 0.5], ["Se", "1a", 0, 0, 0]], "relaxed_in": "r²SCAN+rVV10", "starting_structure": "an ordered model of a disordered alloy, made by putting other elements into a structure from the Materials Project or the Crystallography Open Database and relaxing it with the learned potential PET-OMat"}, "ground_state": {"method": "r²SCAN+rVV10", "program": "our DFT code", "energy_above_hull_meV_per_atom": 18, "band_gap_eV": 1.58, "band_gap_with_spin_orbit_eV": 1.34, "magnetic_order": "none"}, "notes_on_the_results": {"notes": ["A second learned potential, PET-MAD, gives its own expansion, likewise of a structure that it relaxed, which moves the gap by −13 meV at 0 K and −32 meV at 300 K, with a slope of −0.097 meV/K.", "Halving that mesh moves the shifts at 0 and 300 K by 10 and 4 meV, and the slope by 0.03 meV/K.", "Another valley lies close to the conduction edge, and may shift differently.", "In VASP's runs for the vibrations, the gap between the wave vectors of the ground state's edges is 1.62 eV before any shift."]}, "run_times": {"this_property": ["Our DFT code, r²SCAN single point (8 atoms, 5×5×5 k-mesh): 7 s on 4 vCPUs (AMD EPYC).", "Our DFT code, r²SCAN DFPT permittivity and Born charges with their ground state (8 atoms, 5×5×5 k-mesh, 5×5×5 k-mesh for the density and further k-points of its own for the field's response): 55 s on 4 vCPUs (AMD EPYC).", "The learned potential PET-OMAD, relaxation, and quasi-harmonic phonons in supercells (8-atom unit cell): 62 s on 4 vCPUs (Intel Xeon).", "Our DFT code, r²SCAN+rVV10 single point, 7 runs (8 atoms, 256 k-points): 8 to 10 s each on 4 vCPUs, summing to 64 s.", "Our DFT code, r²SCAN+rVV10 single point with band energies, 9 runs (8 atoms, 54 k-points): from 7 s (bands at 2 k-points) to 17 s (bands at 26 k-points) on 4 vCPUs, summing to 99 s.", "The learned potential PET-MAD, relaxation, and quasi-harmonic phonons in supercells (8-atom unit cell): 58 s on 4 vCPUs (Intel Xeon)."]}}